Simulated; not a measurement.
{"formula": "Ca3SbO6", "space_group": "C2/m", "property": "electric field gradients and quadrupole couplings", "method": {"name": "r²SCAN", "program": "dft", "known_error": "In our tests on 74 crystals, none a known magnet or with a U, 83 quadrupole couplings lay typically 10% from the measured ones, but small ones can be far off, and in four salts with nearly degenerate d orbitals Fe's Mössbauer splittings were mostly 1.6 to 3 times too large."}, "notes": ["The gradients are for atoms at rest. Vzz is the tensor's principal value of largest size. A coupling is the size of eQVzz/h, for the isotope's tabulated quadrupole moment Q (Stone, IAEA, INDC(NDS)-0833, 2021). A site's number counts its element's sites in the structure's order.", "Spin–orbit coupling is left out, which can move the gradients at and beside Sb. In our tests it moved some heavy elements' by next to nothing, and Bi's in Bi₂Se₃ by over half.", "The gradients are those of the magnetic state, whose order, uneven filling of the orbitals or slight distortion can give a site a gradient or an asymmetry that the structure's symmetry forbids. Where it makes a site's atoms differ, the largest is given. An NQR line leaves out the hyperfine field of that order, which would split it.", "The remaining notes are on the crystal's structure and ground state.", "r²SCAN can give a metal moments that are too large, or that the real one lacks, and can choose the wrong order."], "caution": "The crystal's structure or ground state is in some doubt; see the notes after the results.", "structure": {"cell": {"a": 9.94, "b": 5.798, "c": 5.677, "beta": 123.47}, "sites": [["Ca", "2a", 0, 0, 0], ["Ca", "4i", 0.2466, 0, 0.7049], ["Sb", "2d", 0, 0.5, 0.5], ["O", "4i", 0.2771, 0, 0.1406], ["O", "8j", 0.0739, 0.2636, 0.3474]], "relaxed_in": "r²SCAN", "starting_structure": "a calculated one from the Alexandria database"}, "values": {"sites": {"Ca1": {"Vzz_1e21_V_per_m2": 2.81, "asymmetry": 0.63, "isotope": "43Ca", "quadrupole_coupling_size_MHz": 2.77, "highest_NQR_line_MHz": 0.568}, "Ca2": {"Vzz_1e21_V_per_m2": -1.9, "asymmetry": 0.53, "isotope": "43Ca", "quadrupole_coupling_size_MHz": 1.88, "highest_NQR_line_MHz": 0.391}, "Sb": {"Vzz_1e21_V_per_m2": 7.64, "asymmetry": 0.22, "Vzz_axis": "towards a neighbouring O", "isotope": "121Sb", "quadrupole_coupling_size_MHz": 100, "highest_NQR_line_MHz": 29.8}, "O1": {"Vzz_1e21_V_per_m2": -9.45, "asymmetry": 0.52, "isotope": "17O", "quadrupole_coupling_size_MHz": 5.85, "highest_NQR_line_MHz": 1.67}, "O2": {"Vzz_1e21_V_per_m2": 6.14, "asymmetry": 0.41, "isotope": "17O", "quadrupole_coupling_size_MHz": 3.8, "highest_NQR_line_MHz": 1.1}}}, "ground_state": {"method": "r²SCAN", "program": "dft", "energy_above_hull_meV_per_atom": 81, "magnetic_order": "ferromagnetic"}, "notes_on_the_results": {"notes": ["By Löwdin's projections, Sb's p orbital along the axis of Vzz holds 0.59 electrons, and the two across it 0.60 each on average. These counts move charge from anions to cations, so they compare only between sites with like neighbours, and to about 0.03 electron. In our tests an imbalance of under 0.2 electron followed the gradient poorly.", "At Ca1, Ca2, O1 and O2, a coarser mesh of k-points may change the gradient by up to a quarter, or by 0.04 × 10²¹ V/m² where it is small.", "The remaining notes are on the crystal's structure and ground state.", "Another structure of this formula, one from Alexandria in space group R-3, lies 26 meV per atom below the crystal.", "The crystal's carriers and moments are those of holes in its anions' p bands. A functional without exact exchange spreads such holes too far, and so can a hybrid on the same symmetric structure. A real crystal would probably trap them, on single anions or in bonds between two, and not be a magnetic metal."]}, "run_times": {"this_property": ["r²SCAN single point with electric field gradients, 2 runs (10 atoms, spin-polarised): 37 s (11×11×11 k-mesh) and 80 s (2,940 k-points) on 16 vCPUs (AMD EPYC).", "r²SCAN single point (10 atoms, 750 k-points, spin-polarised): 30 s on 16 vCPUs (AMD EPYC).", "Together these used 39 vCPU-minutes."]}}